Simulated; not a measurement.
{"formula": "Cs2SiTeSeS", "space_group": "C2/m", "property": "effective masses", "method": {"name": "r²SCAN+rVV10 without spin–orbit coupling or phonons, as the bare bands' conductivity masses, averaged over each edge's carriers at 300 K", "program": "The DFT code and BoltzTraP2 26.3.1", "known_error": "In our tests against HSE06 with spin–orbit coupling, r²SCAN's mean masses were 8% off for the electrons of 12 semiconductors and 13% off for the holes of nine, which were mostly too light."}, "notes": ["A carrier's mass is the harmonic mean over directions.", "The distance to the next band is the least at one k-point, among the states within 0.1 eV of the edge.", "Spin–orbit coupling on its heavy atoms can change the masses markedly.", "Coordinates of k are in the reciprocal axes of the conventional cell.", "The remaining notes are on the crystal's structure and ground state.", "The gap in r²SCAN+rVV10 is typically 20 to 30% too narrow, by our tests."], "values": {"electron_mass_mₑ": 1.4, "electron_masses_by_direction_mₑ": {"at 15° from [101]": 0.92, "at 7° from [10−1]": 1.8, "along b": 2.2}, "electron_density_of_states_mass_mₑ": 1.6, "effective_density_of_conduction_states_at_300_K_per_cm3": 4.9e+19, "conduction_bottom_at": "zone-boundary point k = (1, 0, −0.5)", "distance_to_the_next_conduction_band_eV": 0.25, "hole_mass_mₑ": 1.1, "hole_masses_by_direction_mₑ": {"along b": 0.62, "at 9° from c": 1.4, "at 9° from the normal to the bc plane": 3.4}, "hole_density_of_states_mass_mₑ": 1.3, "effective_density_of_valence_states_at_300_K_per_cm3": 3.6e+19, "valence_top_at": "zone-boundary point k = (1, 0, 0)", "distance_to_the_next_valence_band_eV": 0.13}, "structure": {"cell": {"a": 14.337, "b": 7.462, "c": 10.427, "beta": 126.07}, "sites": [["Cs", "4i", 0.0716, 0, 0.3494], ["Cs", "4i", 0.2699, 0, 0.1609], ["Si", "4i", 0.3929, 0, 0.8323], ["Te", "4i", 0.4024, 0, 0.6045], ["Se", "4i", 0.2174, 0, 0.7749], ["S", "4g", 0, 0.2827, 0]], "relaxed_in": "r²SCAN+rVV10", "starting_structure": "a calculated one from the Open Quantum Materials Database"}, "ground_state": {"method": "r²SCAN+rVV10", "program": "dft", "energy_above_hull_meV_per_atom": 1, "magnetic_order": "none"}, "run_times": {"this_property": ["r²SCAN+rVV10 single point with band energies, 5 runs (12 atoms, 24 k-points): from 12 s (bands at 37 k-points) to 63 s (bands at 320 k-points) on 16 vCPUs, summing to 2.2 min.", "BoltzTraP2, band interpolation and Boltzmann transport (12 atoms, 7 bands, 523 irreducible k-points): 5 s on 4 vCPUs (AMD EPYC).", "Together these used 35 vCPU-minutes."]}}